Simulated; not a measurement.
{"formula": "Cu4SbP10", "space_group": "R3m", "property": "plasma frequency and Fermi velocity", "method": {"name": "r²SCAN", "program": "The DFT code and BoltzTraP2 26.3.1", "known_error": "In our tests on 28 metals, its plasma frequencies missed the measured ones by 13% in the median and were mostly too high, most of all in the magnets Fe and FeSn, at 1.7 and 2.6 times the measured."}, "notes": ["BoltzTraP2 interpolated the bands from 231 irreducible k-points. The sums over the Fermi surface are at 300 K, without spin–orbit coupling. The plasma frequency is Drude's, unscreened. All electrons are taken to have one mean free path λ, which isn't calculated. Correlations that make electrons heavier are left out."], "values": {"plasma_frequency_eV": 2.72, "rms_fermi_velocity_1e5_m_per_s": 5.17, "resistivity_times_mean_free_path_1e-16_ohm_m2": 35.8, "lowest_plasma_frequency_eV": 2.04, "highest_plasma_frequency_eV": 3.01, "resistivity_times_mean_free_path_along_best_axis_1e-16_ohm_m2": 28.5, "resistivity_times_mean_free_path_along_worst_axis_1e-16_ohm_m2": 73.4}, "structure": {"cell": {"a": 7.277, "c": 17.674}, "sites": [["Cu", "3a", 0, 0, 0], ["Cu", "9b", 0.1668, 0.8332, 0.4627], ["Sb", "3a", 0, 0, 0.564], ["P", "3a", 0, 0, 0.1271], ["P", "9b", 0.1618, 0.8382, 0.3354], ["P", "9b", 0.1692, 0.8308, 0.9584], ["P", "9b", 0.1703, 0.8297, 0.835]], "relaxed_in": "r²SCAN", "starting_structure": "a calculated one, made by putting other elements into a structure from the Materials Project or the Crystallography Open Database and relaxing it with the learned potential PET-OMat"}, "ground_state": {"method": "r²SCAN", "program": "dft", "energy_above_hull_meV_per_atom": 25, "magnetic_order": "none"}, "notes_on_the_results": {"notes": ["The plasma frequency is 3.01 eV in the ab plane and 2.04 along c, with a root mean square of 2.72. On their own k-mesh, these sums have 0.19 states per eV and atom at the Fermi level.", "The resistivity times λ is 28.5 × 10⁻¹⁶ Ω m² in the ab plane and 73.4 along c, with a harmonic mean of 35.8."]}, "run_times": {"this_property": ["r²SCAN single point with band energies, 5 runs (15 atoms, 6×6×6 k-mesh): from 10 s (bands at 44 k-points) to 30 s (bands at 320 k-points) on 16 vCPUs (AMD EPYC), summing to 1.7 min.", "BoltzTraP2, band interpolation and Boltzmann transport, 3 runs (15 atoms, 2 bands): from 2 s (44 irreducible k-points) to 3 s (231 irreducible k-points) on 4 vCPUs (AMD EPYC), summing to 7 s.", "Together these used 28 vCPU-minutes."]}}